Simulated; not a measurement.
{"formula": "CuAl0.893B0.107Se2", "space_group": "I-42d", "property": "random alloy", "of": {"alloy": "CuAl1-xBxSe2", "x": 0.107}, "method": {"name": "r²SCAN on a special quasirandom cell of 112 atoms, at 0 K and without the entropy of mixing; the gap is HSE06's without spin–orbit coupling, self-consistent on one k-point, plus what a dense mesh adds in the end members, and with degenerate band edges averaged", "program": "The DFT code, and icet 4.0 for the arrangement", "known_error": "In our tests on 14 alloys of tetrahedral semiconductors, the gap (with spin–orbit coupling, where that was calculated) was on average 0.2 eV narrower than the measured one (mostly at low temperature)."}, "notes": ["The gap with spin–orbit coupling is HSE06's, less the 0.02 eV that the coupling takes from the end members' gaps in r²SCAN, in proportion.", "In our tests two codes' mixing energies differed by up to 1.3 meV per atom, which here would be 0.05 eV in the interaction parameter.", "The cell holds only 3 B atoms, so it is a rough stand-in for a random alloy, above all for the bowing.", "The distances are means over each shared site's 4 nearest atoms.", "Our list of phases has no other structure of this formula, so none was compared."], "values": {"band_gap_eV": 2.3, "band_gap_with_spin_orbit_eV": 2.28, "gap_type": "direct", "valence_top_at": "Γ", "conduction_bottom_at": "Γ", "bowing_at_this_x_eV": 0.79, "end_members_gaps_in_this_structure_eV": {"CuAlSe2": 2.28, "CuBSe2": 2.39}, "mixing_energy_meV_per_atom": 9.6, "interaction_parameter_eV_per_shared_site": 0.4, "formation_energy_eV_per_atom": -0.683, "density_g_per_cm3": 4.86, "volume_Å3_per_atom": 21.07, "volume_above_vegards_law_percent": 0.0, "mean_nearest_neighbour_distances_Å": {"Al–Se": 2.4, "B–Se": 2.13}}, "structure": {"cell": {"a": 5.559, "c": 10.911}, "sites": [["Cu", "4a", 0, 0, 0], [{"Al": 0.893, "B": 0.107}, "4b", 0, 0, 0.5], ["Se", "8d", 0.2571, 0.25, 0.125]], "relaxed_in": "r²SCAN", "starting_structure": "one between the relaxed CuAlSe2 and CuBSe2, both begun in the structure of CuAlSe2, which is a measured one from the Crystallography Open Database"}, "ground_state": {"method": "r²SCAN", "program": "dft", "energy_above_hull_meV_per_atom": 14}, "notes_on_the_results": {"notes": ["Two conduction states at Γ cross in this series. One is zinc blende's s-like state, which is the lower of the two in CuAlSe2. The cations' order folds the other to Γ from zinc blende's zone boundary, and it's the lower in CuBSe2, whose least gap needn't be at Γ. This cell's edge is the s-like one, by an unfolding of its semilocal levels onto zinc blende, with the shift that HSE06 gives them in the end members. The bowing is taken between the end members' HSE06 gaps to that same state, which are 2.28 eV in CuAlSe2 and 3.17 in CuBSe2.", "Among measured and predicted phases the hull is of CuAlSe2 (I-42d), Cu3BSe4 (I-42m) and BSe (C2/m), and lies 4 meV per atom below the end members in this structure, from which the mixing energy is taken.", "The structure is the supercell's average, in CuAlSe2's symmetry, and the atoms lie up to 0.34 Å from its sites. A learned potential took the relaxation's first steps, and DFT finished it.", "The formation energy is relative to fcc Cu, fcc Al, α-rhombohedral B and trigonal Se."]}, "run_times": {"this_property": ["r²SCAN single point, 7 runs (8 atoms): from 6 s (245 k-points) to 24 s (288 k-points) on 4 vCPUs, summing to 97 s.", "r²SCAN relaxation, 3 runs (8 atoms, 75 k-points): from 11 s to 16 s (both of those: 4 steps) on 4 vCPUs, summing to 40 s.", "r²SCAN relaxation (112 atoms, 2×2×2 k-mesh, 4 steps): 3.4 min on 16 vCPUs (AMD EPYC).", "r²SCAN single point with band energies, 6 runs (8 atoms): from 6 s (14 k-points, bands at 4 k-points) to 32 s (75 k-points, bands at 61 k-points) on 4 vCPUs, summing to 68 s.", "r²SCAN single point with band energies (112 atoms, 1 k-point, bands at 1 k-point): 36 s on 16 vCPUs (AMD EPYC).", "The learned potential PET-MAD, first guess at the structure, which DFT may not use (8 atoms): 10 s on 4 vCPUs (Intel Xeon).", "The learned potential PET-MAD, relaxations of the shaken end members, with the choice of their supercell (112 atoms): 36 s on 4 vCPUs (Intel Xeon).", "HSE06 single point with band energies, 4 runs (8 atoms, bands at 4 k-points): from 23 s (14 k-points) to 43 s (5×5×5 k-mesh) on 16 vCPUs (AMD EPYC), summing to 2.1 min.", "icet and the learned potential PET-MAD, search for a special quasirandom structure, and its relaxation to start DFT from (112 atoms): 46 s on 4 vCPUs (Intel Xeon).", "r²SCAN+SOC single point with band energies, 2 runs (8 atoms, 14 k-points, bands at 4 k-points): 17 to 23 s each on 4 vCPUs (AMD EPYC).", "HSE06 single point with unfolded bands (112 atoms, 1 k-point, bands at 1 k-point): 24 min on 32 vCPUs (AMD EPYC).", "HSE06 single point with unfolded bands, 2 runs (8 atoms, 14 k-points, bands at 2 k-points): 19 s to 2.4 min each on 16 vCPUs (Intel Xeon).", "r²SCAN single point with unfolded bands, 3 runs (bands at 2 k-points): from 5 s (8 atoms, 14 k-points) to 3.7 min (112 atoms, 1 k-point) on 16 vCPUs (Intel Xeon), summing to 3.9 min.", "Together these used 16 vCPU-hours.", "Its runs, timed or not, include those on its pure end members."]}}